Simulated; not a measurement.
{"formula": "AuGaSe2", "space_group": "P4_2/m", "property": "dielectric response", "method": {"name": "r²SCAN perturbation theory for the field, and r²SCAN+rVV10 finite displacements for the vibrations, at 0 K", "program": "dft", "known_error": "In our tests against measurements, in r²SCAN, electronic permittivities over 5, in transition metals' compounds, were typically 16% too high (12 crystals), and static ones under 20 in those compounds were 13% off (10, mostly measured at room temperature)."}, "notes": ["The indices and the reflectance, at normal incidence, hold well below the gap and above the vibrations, and the polarisability is by Clausius and Mossotti's relation. A single permittivity is a mean over directions, and the single index and the reflectance follow from the mean electronic permittivity. The principal indices are listed lowest first, and the birefringence is their spread.", "Tensors have x along a and y in the plane of a and b, and a Born tensor is that of the atom at its site's listed position, with a row for each direction of the field.", "The listed frequencies are harmonic, at Γ and transverse, with each degenerate set given once. Stability away from Γ wasn't calculated.", "The values leave out spin–orbit coupling.", "The remaining notes are on the crystal's structure and ground state.", "The gap in r²SCAN+rVV10 is typically 20 to 30% too narrow, by our tests."], "caution": "The crystal's structure or ground state is in some doubt; see the notes after the results.", "values": {"static_permittivity": 6.83, "electronic_permittivity": 5.54, "ionic_permittivity": 1.3, "refractive_index": 2.35, "principal_refractive_indices": [2.292, 2.292, 2.469], "birefringence": 0.177, "reflectance_below_the_gap": 0.163, "electronic_polarisability_Å3_per_formula_unit": 16.4, "static_permittivity_tensor": [[5.96, 0, 0], [0, 5.96, 0], [0, 0, 8.56]], "electronic_permittivity_tensor": [[5.25, 0, 0], [0, 5.25, 0], [0, 0, 6.1]], "born_charges_e": [{"site": "Au", "mean": 0.18, "tensor": [[0.13, -0.42, 0], [-0.54, 0.46, 0], [0, 0, -0.03]]}, {"site": "Ga", "mean": 2.33, "tensor": [[1.73, -0.46, 0], [0.46, 1.73, 0], [0, 0, 3.52]]}, {"site": "Se", "mean": -1.25, "tensor": [[-0.82, -0.08, 0], [-0.49, -1.2, 0], [0, 0, -1.74]]}], "infrared_active_frequencies_cm-1": [43, 72, 81, 215, 224, 254], "permittivity_that_each_adds": [0.01, 0.03, 0.09, 0.79, 0.16, 0.21], "other_optical_frequencies_cm-1": [54, 67, 147, 164, 188, 194, 200, 207, 285], "highest_polar_longitudinal_frequency_cm-1": 263}, "structure": {"cell": {"a": 5.976, "c": 6.378}, "sites": [["Au", "2c", 0, 0.5, 0], ["Ga", "2e", 0, 0, 0.25], ["Se", "4j", 0.252, 0.1824, 0]], "relaxed_in": "r²SCAN+rVV10", "starting_structure": "a calculated one from the Open Quantum Materials Database"}, "ground_state": {"method": "r²SCAN+rVV10", "program": "dft", "energy_above_hull_meV_per_atom": 81, "magnetic_order": "none"}, "notes_on_the_results": {"notes": ["Of the 1.30 that the ions add to the mean permittivity, 0.79 comes from the vibration at 215 cm⁻¹ (kinetic energy 65% Ga and 35% Se), 0.21 from that at 254 cm⁻¹ (51% Se, 37% Ga and 13% Au) and 0.16 from that at 224 cm⁻¹ (53% Se, 29% Au and 18% Ga). The polar vibrations' mean frequency, weighted by what each adds and taken over inverse squares, is 184 cm⁻¹. That leaves out those under 81 cm⁻¹, which together add only 0.05.", "The lowest optical vibration's kinetic energy is 77% Au and 20% Se, and the highest one's 72% Ga and 28% Se.", "The structure's symmetry forbids piezoelectricity.", "The remaining notes are on the crystal's structure and ground state.", "Learned potentials relaxed some other structures of this formula and put them higher, and DFT didn't calculate them, so one may still be lower."]}, "run_times": {"this_property": ["r²SCAN+rVV10 finite-difference Γ-point phonons with their ground state (8 atoms, 96 k-points): 72 s on 16 vCPUs (Intel Xeon).", "r²SCAN DFPT permittivity and Born charges with their ground state (8 atoms, 96 k-points, further k-points of its own for the field's response): 18 s on 16 vCPUs (AMD EPYC).", "Together these used 24 vCPU-minutes."]}}